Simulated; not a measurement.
{"formula": "InP", "space_group": "P6_3mc", "property": "Raman spectrum", "method": {"name": "harmonic modes at Γ, from force constants by displacements in r²SCAN+rVV10, and Born charges and Raman tensors by perturbation theory in r²SCAN, with Placzek's formula for a powder's areas at 532 nm and 300 K, off resonance", "program": "The DFT code, with our own scripts for the modes, their symmetries and their areas", "known_error": "In our tests on 40 insulators, half of 110 measured Raman lines were met within 1.4%, and nine in ten within 7%; the line of largest area was the one that is measured strongest in 8 of 10 crystals (whose spectra we took from memory), and no efficiency was set against a measured one."}, "notes": ["Strongest means of largest area. Widths aren't calculated, and a narrow line may stand taller.", "Only a few kinds of bond are examined in naming a mode's motion, so it may also stretch others.", "The remaining notes are on the crystal's structure and ground state.", "The gap in r²SCAN+rVV10 is typically 20 to 30% too narrow, by our tests."], "caution": "Some of these results are doubtful; see the notes after them.", "values": {"lines_allowed_by_symmetry": 4, "strongest_line_cm-1": 302, "strongest_line_percent_of_area": 62, "strongest_line_efficiency_1e-9_per_cm_per_sr": 300, "total_efficiency_1e-9_per_cm_per_sr": 480, "lines": [{"frequency_cm-1": 52, "symmetry": "E2", "area_percent_of_strongest": "<1", "kinetic_energy_and_motion": "In 82%, P 18%"}, {"frequency_cm-1": 298, "symmetry": "A1", "area_percent_of_strongest": 46, "kinetic_energy_and_motion": "P 79%, In 21%; stretches In–P"}, {"frequency_cm-1": 302, "symmetry": "E1", "area_percent_of_strongest": 15, "kinetic_energy_and_motion": "P 79%, In 21%; stretches In–P"}, {"frequency_cm-1": 302, "symmetry": "E2", "area_percent_of_strongest": 100, "kinetic_energy_and_motion": "P 82%, In 18%; stretches In–P"}], "optical_modes_by_where_symmetry_allows_them": {"Raman": "2E2", "Raman and infrared": "A1 + E1", "neither Raman nor infrared": "2B1"}, "mean_electronic_permittivity": 9.27}, "measured": ["Measured on InP (cubic, F-43m): electronic permittivity 9.52.", "Measured on InP (F-43m): electronic permittivity 9.6 (300 K)."], "structure": {"cell": {"a": 4.155, "c": 6.82}, "sites": [["In", "2b", "1/3", "2/3", 0], ["P", "2b", "1/3", "2/3", 0.3745]], "relaxed_in": "r²SCAN+rVV10", "starting_structure": "a calculated one from the Open Quantum Materials Database"}, "ground_state": {"method": "r²SCAN+rVV10", "program": "dft", "energy_above_hull_meV_per_atom": 0, "magnetic_order": "none"}, "notes_on_the_results": {"notes": ["With a least direct gap of only 1.13 eV in r²SCAN+rVV10, the Raman strengths are rough, and in our test a gap of 1.2 eV gave ZnO the wrong strongest line. They grow fast as a gap narrows, so any error in the gap shows in them, and a laser of 2.33 eV that is near the real gap, or above it, gives other strengths, by resonance.", "Polar modes are given at their transverse frequencies, with only the Raman area that is scattered within about 15 cm⁻¹ of those. Their longitudinal and oblique waves scatter at other frequencies, up to 343 cm⁻¹, and are left out of the lines, the total and the shares.", "A separate calculation of its harmonic spectrum, by frozen waves, found no imaginary mode at its own wavevectors."]}, "run_times": {"this_property": ["r²SCAN+rVV10 finite-difference Γ-point phonons with their ground state (4 atoms, 320 k-points): 16 s on 4 vCPUs (AMD EPYC 9R45).", "r²SCAN DFPT permittivity and Born charges with their ground state (4 atoms, 320 k-points, 847-point k-mesh for the density and further k-points of its own for the field's response): 66 s on 4 vCPUs (AMD EPYC).", "r²SCAN DFPT Raman tensors and χ⁽²⁾ with their ground state (4 atoms, 144 k-points, 1,352-point k-mesh for the density and further k-points of its own for the field's response): 95 s on 16 vCPUs (AMD EPYC).", "Together these used 31 vCPU-minutes."]}}